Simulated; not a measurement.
{"formula": "Ta4W3Fe", "space_group": "Pmmm", "property": "electric field gradients and quadrupole couplings", "method": {"name": "r²SCAN", "program": "dft", "known_error": "In our tests on 74 crystals, none a known magnet or with a U, 83 quadrupole couplings lay typically 10% from the measured ones, but small ones can be far off, and in four salts with nearly degenerate d orbitals Fe's Mössbauer splittings were mostly 1.6 to 3 times too large."}, "notes": ["The gradients are for atoms at rest. Vzz is the tensor's principal value of largest size. A coupling is the size of eQVzz/h, for the isotope's tabulated quadrupole moment Q (Stone, IAEA, INDC(NDS)-0833, 2021). A site's number counts its element's sites in the structure's order.", "Spin–orbit coupling is left out, which can move the gradients at and beside Ta and W. In our tests it moved some heavy elements' by next to nothing, and Bi's in Bi₂Se₃ by over half.", "We haven't compared a gradient at W2 with measurement, so the known error doesn't cover it.", "The gradients are those of the magnetic state, whose order, uneven filling of the orbitals or slight distortion can give a site a gradient or an asymmetry that the structure's symmetry forbids. Where it makes a site's atoms differ, the largest is given. An NQR line leaves out the hyperfine field of that order, which would split it.", "The remaining notes are on the crystal's structure and ground state.", "r²SCAN puts the magnetic metals Cr, Fe and Co too low in energy beside many of their compounds, so one that has been made can seem unstable, most of all where that element is among its competing phases.", "r²SCAN can give a metal moments that are too large, or that the real one lacks, and can choose the wrong order."], "caution": "Some of these results are doubtful; see the notes after them.", "structure": {"cell": {"a": 3.209, "b": 4.514, "c": 8.974}, "sites": [["Ta", "1a", 0, 0, 0], ["Ta", "1c", 0, 0, 0.5], ["Ta", "2r", 0, 0.5, 0.2578], ["W", "1f", 0.5, 0.5, 0], ["W", "2s", 0.5, 0, 0.2544], ["Fe", "1h", 0.5, 0.5, 0.5]], "relaxed_in": "r²SCAN", "starting_structure": "a calculated one from the Alexandria database"}, "values": {"sites": {"Ta1": {"Vzz_1e21_V_per_m2": 1.5, "asymmetry": 0.19, "Vzz_axis": "along a", "isotope": "181Ta", "quadrupole_coupling_size_MHz": 115, "highest_NQR_line_MHz": 24.6}, "Ta2": {"Vzz_1e21_V_per_m2": 9.82, "asymmetry": 0.69, "Vzz_axis": "along b", "isotope": "181Ta", "quadrupole_coupling_size_MHz": 753, "highest_NQR_line_MHz": 153}, "Ta3": {"Vzz_1e21_V_per_m2": 4.59, "asymmetry": 0.64, "Vzz_axis": "along c", "isotope": "181Ta", "quadrupole_coupling_size_MHz": 352, "highest_NQR_line_MHz": 72.2}, "W1": {"Vzz_1e21_V_per_m2": null}, "W2": {"Vzz_1e21_V_per_m2": -7.58, "asymmetry": 0.38}, "Fe": {"Vzz_1e21_V_per_m2": 1.46, "asymmetry": 0.25}}}, "ground_state": {"method": "r²SCAN", "program": "dft", "energy_above_hull_meV_per_atom": 42, "magnetic_order": "antiferromagnetic"}, "notes_on_the_results": {"notes": ["In 10²¹ V/m², Vzz comes out as +2.56 (asymmetry 0.57) at W1. That isn't given as a value, since it changes much with the k-points.", "At Ta1, a coarser mesh of k-points changes the gradient by 10%.", "At Ta3, a coarser mesh of k-points changes the gradient by 5%.", "By Löwdin's projections, Ta1's d orbitals hold 4.11 electrons, and dxy + dx²−y² − (dxz + dyz)/2 − dz² is −0.01, with z along the axis of Vzz; Ta2's d orbitals hold 4.08 electrons, and dxy + dx²−y² − (dxz + dyz)/2 − dz² is +0.17, with z along the axis of Vzz; Ta3's d orbitals hold 4.08 electrons, and dxy + dx²−y² − (dxz + dyz)/2 − dz² is +0.07, with z along the axis of Vzz. These counts move charge from anions to cations, so they compare only between sites with like neighbours, and to about 0.03 electron. A positive imbalance makes Vzz more positive, but uneven p orbitals, which aren't counted, often outweigh it.", "At W2 and Fe, a coarser mesh of k-points may change the gradient by up to a quarter, or by 0.04 × 10²¹ V/m² where it is small."]}, "run_times": {"this_property": ["r²SCAN single point with electric field gradients, 2 runs (16 atoms, spin-polarised): 98 s (320 k-points) and 2.2 min (720 k-points) on 16 vCPUs (AMD EPYC).", "r²SCAN single point (16 atoms, 320 k-points, spin-polarised): 93 s on 16 vCPUs (AMD EPYC).", "Together these used 86 vCPU-minutes."]}}